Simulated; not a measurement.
{"material": "amorphous SiO₂/largely crystalline HfO₂ with an oxide layer of 50% Ba and 50% Pa", "family": "dipole layers between amorphous silica and largely crystalline hafnia", "design": {"dopant": "Ba", "codopant": "Pa", "share": 50}, "added_cations_1e14_per_cm2": {"Ba": 3.63, "Pa": 3.63}, "method": "Learned potentials made this structure. NEP89 quenched the two films, and PET-MAD relaxed them, and then, with every mass set to 25 u, melted the middle of the stack at 5000 K, held it at 3200 K for 4.5 ps, cooled it to 1400 K in 9 ps and then to 100 K, and relaxed it. r²SCAN at 500 eV (PAW, Γ point, dipole correction) then relaxed it for up to 12 steps, towards 0.12 eV/Å. Atoms tagged 0 stayed where the potentials put them, and those tagged 2 moved as one body. The undoped stacks' and crystalline oxides' values were calculated beforehand in the DFT code, with the same PAW files. A threshold shift is the vacuum step of a blank, which is the same stack with a layer of HfO₂, less this stack's.", "check_against_measurements": "This method missed its check: for six elements, differences between mean shifts were 0.32 V off, where 0.25 was allowed and predicting no change gives 0.44. That supports a large change's direction, and not its size. The other quantities are unchecked. No measured shift was compared for Ba. No measured shift was compared for Pa.", "limits": "There is no silicon channel, gate metal or fixed charge, and the layer was put at the interface by hand. The potentials have no explicit long-range electrostatics. PET-MAD's energies favour large dipoles more than r²SCAN's do, so it probably exaggerates differences between layers. The slab's free faces can set its gap. The melt's height is fixed by an assumed volume for each oxide, which the added thickness mostly repeats.", "note": "This is one small glass. Its step scatters from glass to glass by 0.6 to 1.2 V, depending on the layer, so only the mean of many is a prediction. A state's shares are as the DFT code divides it among the atoms, and another division would give other shares.", "zero_of_the_shifts": "The blank only adds HfO₂ to HfO₂, which should shift nothing, yet its vacuum step lies 0.26 ± 0.05 V from that of the stack with no layer, for an unknown cause. So the zero of these shifts is unsure by about that much, and those from the blank were mostly more negative than the measured ones.", "threshold_shift_of_all_cells_V": {"mean": -0.665, "standard_error": 0.073, "cells": 128, "mean_from_the_stack_with_no_layer": -0.401}, "r2SCAN": {"vacuum_step_hafnia_less_silica_eV": -1.927, "slab_gap_eV": 2.198, "highest_filled_state_shares": {"O": 0.94, "Si": 0.05, "Hf": 0.0, "Ba": 0.01, "Pa": 0.0}, "lowest_empty_state_shares": {"O": 0.1, "Si": 0.0, "Hf": 0.01, "Ba": 0.0, "Pa": 0.89}, "threshold_shift_V": 0.782, "largest_force_left_eV_per_angstrom": 0.158, "dopants": {"Ba": {"effective_coordination_number": 6.06, "oxygen_bond_angstrom": 2.683, "share_of_its_oxygens_on_Si": 0.42, "share_of_its_oxygens_on_Hf": 0.58}, "Pa": {"effective_coordination_number": 5.1, "oxygen_bond_angstrom": 2.153, "share_of_its_oxygens_on_Si": 0.35, "share_of_its_oxygens_on_Hf": 0.55}}, "Si_O_Si_bridges": 40, "oxygens_on_one_Si": 16, "O_O_bonds": 0}, "structure_from_the_learned_potentials": {"cell_angstrom": [10.5, 10.5, 30.0], "elements": "O O O O O O O O O Si O O Si Si O Si Si Si O O O O O O O Si O O O O O Si O O O O O O O O O O Si Si Si O Si O O O Si O O O Si Si O O Si Si Si O Si O Si Si O O Si O Si Si O Hf O O Hf Hf Hf O O Hf Hf O O O O Hf O O O O Hf Hf Hf Hf Hf O O O O Hf Hf O O O Hf O Hf O O O Hf Hf O O Hf O O Hf O Hf O O O Hf Hf O O O O O O Hf O O O O O O O O O O O Ba Ba O Pa O Ba O Ba Pa O O O O O O O Pa O Pa O O", "tags": "0110111011010100010100100010011100100001110011011111110100010000010011112111221212211112112211111122211222221222112122222212122111112212221211111111111111111111111111", "positions_angstrom": [[2.528, 2.356, 7.911], [1.581, 8.581, 13.683], [7.668, 9.292, 12.364], [9.384, 2.866, 5.638], [2.958, 2.448, 15.511], [9.102, 6.556, 12.125], [9.645, 9.443, 14.818], [5.701, 1.542, 8.296], [4.333, 1.786, 10.491], [1.622, 8.43, 9.795], [9.777, 0.232, 5.907], [0.009, 8.372, 10.331], [1.121, 2.605, 8.684], [6.071, 9.35, 12.107], [4.651, 5.591, 5.368], [5.046, 5.304, 8.522], [5.757, 1.38, 6.683], [10.283, 9.896, 9.678], [10.267, 6.33, 7.723], [10.355, 8.456, 17.472], [6.161, 8.542, 8.025], [0.676, 4.146, 8.528], [5.23, 8.613, 13.282], [8.3, 8.687, 6.356], [2.06, 7.514, 8.509], [2.782, 2.344, 6.292], [2.449, 8.353, 11.171], [6.246, 7.569, 5.582], [6.214, 5.723, 7.49], [9.008, 2.782, 18.322], [1.401, 9.987, 9.291], [8.095, 5.934, 10.962], [2.756, 3.814, 5.604], [6.211, 10.37, 6.209], [6.969, 2.278, 10.581], [10.495, 1.789, 7.843], [9.468, 9.701, 8.362], [2.093, 6.323, 6.199], [4.251, 1.66, 6.07], [5.644, 8.859, 10.63], [1.248, 2.147, 10.236], [7.436, 7.088, 10.005], [6.706, 8.83, 6.528], [8.045, 3.649, 6.224], [2.106, 9.413, 12.408], [5.733, 0.429, 12.239], [3.29, 5.213, 6.186], [7.0, 5.22, 11.921], [7.889, 1.388, 16.452], [4.896, 6.647, 9.428], [4.298, 1.147, 11.956], [5.401, 3.995, 9.372], [5.036, 8.39, 16.056], [10.405, 2.393, 12.5], [1.117, 7.121, 7.237], [4.339, 2.361, 14.615], [1.428, 1.684, 5.643], [7.371, 4.934, 5.396], [9.78, 4.975, 8.489], [0.386, 1.387, 11.396], [6.162, 5.963, 5.885], [6.855, 2.518, 6.248], [9.676, 9.382, 6.791], [8.59, 4.231, 7.664], [10.389, 1.69, 6.211], [6.06, 7.791, 9.479], [3.717, 4.89, 7.717], [0.492, 8.458, 6.546], [5.531, 7.799, 14.64], [9.152, 5.161, 9.978], [5.682, 2.404, 9.693], [9.189, 1.406, 17.364], [3.632, 9.184, 24.632], [2.074, 1.769, 20.445], [5.645, 2.928, 17.528], [5.309, 1.157, 15.056], [1.883, 2.784, 24.202], [1.884, 8.033, 24.199], [0.922, 8.233, 15.741], [7.135, 6.744, 24.568], [0.16, 5.541, 20.948], [3.632, 5.369, 23.101], [5.383, 8.032, 24.2], [3.996, 2.32, 13.029], [6.823, 9.741, 17.629], [0.124, 1.475, 16.659], [7.133, 5.139, 16.47], [0.136, 0.119, 23.101], [0.17, 2.793, 20.409], [3.67, 0.531, 21.029], [0.131, 3.934, 24.625], [5.382, 9.499, 22.812], [2.141, 1.278, 17.009], [6.402, 9.628, 19.495], [5.216, 2.017, 20.647], [8.889, 6.636, 20.546], [5.914, 0.968, 16.959], [7.115, 5.581, 21.0], [0.134, 6.745, 24.568], [3.634, 1.494, 24.574], [1.884, 4.248, 22.81], [3.517, 8.788, 17.452], [0.385, 9.481, 19.123], [8.885, 9.503, 22.808], [1.885, 1.522, 22.62], [8.886, 6.774, 22.614], [8.883, 2.782, 24.195], [0.134, 9.186, 24.626], [5.447, 6.671, 20.377], [7.13, 3.933, 24.621], [5.38, 1.52, 22.614], [7.134, 1.493, 24.565], [8.97, 1.588, 20.456], [1.793, 6.842, 20.427], [5.383, 6.771, 22.616], [0.02, 0.249, 20.947], [5.381, 2.783, 24.195], [8.882, 4.251, 22.807], [8.889, 1.523, 22.612], [0.132, 5.368, 23.1], [1.886, 6.77, 22.617], [7.133, 0.116, 23.099], [3.634, 6.077, 20.967], [3.633, 3.936, 24.628], [5.473, 5.534, 18.776], [7.132, 5.368, 23.1], [3.633, 0.118, 23.105], [9.202, 0.368, 18.692], [9.67, 0.61, 10.547], [2.514, 7.304, 16.485], [5.561, 0.908, 19.082], [10.41, 8.002, 20.391], [1.886, 9.497, 22.808], [8.884, 8.035, 24.196], [4.846, 8.342, 19.273], [3.633, 6.743, 24.572], [0.133, 1.494, 24.572], [5.381, 4.249, 22.805], [10.167, 6.87, 14.779], [7.134, 9.184, 24.625], [7.303, 0.263, 20.974], [8.331, 3.939, 14.15], [2.09, 2.85, 18.358], [0.569, 4.592, 16.695], [0.901, 10.478, 12.096], [7.897, 1.721, 12.718], [3.623, 4.913, 16.875], [7.137, 2.867, 20.218], [6.744, 5.086, 14.178], [3.34, 10.427, 12.379], [8.052, 7.586, 16.981], [1.939, 9.819, 16.44], [0.348, 4.263, 14.15], [0.378, 4.215, 18.611], [1.705, 0.492, 18.92], [1.909, 5.644, 18.896], [3.974, 0.271, 17.282], [3.612, 3.074, 20.499], [5.159, 3.737, 14.801], [8.867, 5.538, 18.818], [7.188, 7.464, 14.537], [7.09, 4.162, 18.343], [4.944, 6.287, 14.49], [9.335, 8.232, 13.322], [7.404, 7.905, 19.932], [2.18, 8.399, 19.146]]}, "structure_after_r2SCAN": {"cell_angstrom": [10.5, 10.5, 30.0], "elements": "O O O O O O O O O Si O O Si Si O Si Si Si O O O O O O O Si O O O O O Si O O O O O O O O O O Si Si Si O Si O O O Si O O O Si Si O O Si Si Si O Si O Si Si O O Si O Si Si O Hf O O Hf Hf Hf O O Hf Hf O O O O Hf O O O O Hf Hf Hf Hf Hf O O O O Hf Hf O O O Hf O Hf O O O Hf Hf O O Hf O O Hf O Hf O O O Hf Hf O O O O O O Hf O O O O O O O O O O O Ba Ba O Pa O Ba O Ba Pa O O O O O O O Pa O Pa O O", "tags": "0110111011010100010100100010011100100001110011011111110100010000010011112111221212211112112211111122211222221222112122222212122111112212221211111111111111111111111111", "positions_angstrom": [[2.528, 2.356, 7.911], [2.157, 8.681, 13.58], [8.14, 9.472, 12.235], [9.384, 2.866, 5.638], [3.829, 2.895, 15.446], [9.134, 6.75, 12.16], [10.298, 9.719, 14.684], [5.701, 1.542, 8.296], [4.53, 1.866, 10.485], [1.756, 8.523, 9.735], [9.777, 0.232, 5.907], [0.184, 8.453, 10.377], [1.121, 2.605, 8.684], [6.537, 9.495, 12.023], [4.651, 5.591, 5.368], [5.046, 5.304, 8.522], [5.757, 1.38, 6.683], [10.367, 9.931, 9.63], [10.267, 6.33, 7.723], [11.137, 8.785, 17.422], [6.161, 8.542, 8.025], [0.676, 4.146, 8.528], [5.752, 8.839, 13.287], [8.3, 8.687, 6.356], [2.06, 7.514, 8.509], [2.782, 2.344, 6.292], [2.765, 8.512, 10.986], [6.246, 7.569, 5.582], [6.214, 5.723, 7.49], [10.098, 3.267, 18.295], [1.456, 10.032, 9.15], [8.269, 6.031, 10.934], [2.756, 3.814, 5.604], [6.211, 10.37, 6.209], [7.216, 2.39, 10.315], [10.495, 1.789, 7.843], [9.468, 9.701, 8.362], [2.093, 6.323, 6.199], [4.251, 1.66, 6.07], [5.938, 8.876, 10.654], [1.37, 2.18, 10.221], [7.559, 7.062, 9.897], [6.706, 8.83, 6.528], [8.045, 3.649, 6.224], [2.536, 9.515, 12.28], [6.146, 0.562, 12.087], [3.29, 5.213, 6.186], [7.256, 5.166, 11.848], [8.694, 2.164, 16.547], [4.964, 6.657, 9.458], [4.688, 1.25, 11.929], [5.434, 4.03, 9.373], [5.859, 8.767, 16.055], [10.728, 2.308, 12.582], [1.117, 7.121, 7.237], [5.133, 2.696, 14.471], [1.428, 1.684, 5.643], [7.371, 4.934, 5.396], [9.78, 4.975, 8.489], [0.625, 1.361, 11.401], [6.162, 5.963, 5.885], [6.855, 2.518, 6.248], [9.676, 9.382, 6.791], [8.59, 4.231, 7.664], [10.389, 1.69, 6.211], [6.154, 7.781, 9.47], [3.717, 4.89, 7.717], [0.492, 8.458, 6.546], [6.227, 8.112, 14.638], [9.316, 5.195, 10.021], [5.819, 2.468, 9.618], [10.115, 1.944, 17.259], [4.634, 9.715, 24.457], [3.036, 2.233, 20.264], [6.424, 3.408, 17.414], [6.167, 1.535, 14.908], [2.885, 3.314, 24.026], [2.885, 8.563, 24.024], [1.598, 8.563, 15.616], [8.137, 7.274, 24.393], [1.158, 6.029, 20.736], [4.634, 5.899, 22.926], [6.385, 8.562, 24.025], [4.531, 2.451, 12.993], [7.744, 10.271, 17.451], [0.954, 1.988, 16.379], [8.102, 5.464, 16.259], [1.138, 0.649, 22.926], [1.181, 3.284, 20.329], [4.647, 1.023, 20.863], [1.133, 4.464, 24.45], [6.384, 10.029, 22.637], [2.977, 1.696, 16.884], [7.348, 10.113, 19.33], [6.166, 2.505, 20.469], [9.849, 7.119, 20.349], [6.73, 1.441, 16.842], [8.118, 6.093, 20.852], [1.136, 7.275, 24.393], [4.636, 2.025, 24.399], [2.886, 4.778, 22.635], [4.265, 9.23, 17.281], [1.277, 9.912, 18.971], [9.887, 10.033, 22.633], [2.887, 2.052, 22.445], [9.888, 7.304, 22.438], [9.885, 3.312, 24.019], [1.136, 9.716, 24.45], [6.44, 7.141, 20.173], [8.132, 4.463, 24.446], [6.382, 2.05, 22.439], [8.136, 2.023, 24.39], [9.976, 2.093, 20.294], [2.796, 7.337, 20.283], [6.385, 7.301, 22.441], [0.983, 0.735, 20.774], [6.383, 3.313, 24.02], [9.884, 4.781, 22.631], [9.89, 2.053, 22.437], [1.134, 5.898, 22.924], [2.888, 7.3, 22.441], [8.135, 0.647, 22.924], [4.639, 6.55, 20.796], [4.635, 4.466, 24.452], [6.559, 6.025, 18.566], [8.134, 5.898, 22.924], [4.635, 0.648, 22.93], [10.167, 0.839, 18.503], [9.863, 0.633, 10.58], [3.279, 7.751, 16.314], [6.406, 1.338, 18.919], [11.395, 8.486, 20.296], [2.888, 10.027, 22.633], [9.886, 8.565, 24.021], [5.808, 8.815, 19.158], [4.635, 7.273, 24.396], [1.135, 2.024, 24.396], [6.382, 4.78, 22.63], [10.723, 7.2, 14.713], [8.136, 9.714, 24.45], [8.276, 0.773, 20.787], [9.068, 4.232, 13.94], [2.972, 3.268, 18.249], [1.522, 5.0, 16.618], [1.242, 10.463, 11.998], [8.146, 2.172, 12.48], [4.506, 5.343, 16.712], [8.079, 3.332, 19.984], [7.576, 5.469, 14.035], [3.716, 10.565, 12.384], [8.802, 7.993, 16.867], [2.632, 10.222, 16.335], [1.054, 4.106, 14.23], [1.362, 4.756, 18.561], [2.618, 0.916, 18.77], [2.932, 6.144, 18.75], [4.785, 0.702, 17.07], [4.572, 3.558, 20.325], [6.016, 4.038, 14.44], [9.803, 5.972, 18.646], [7.874, 7.882, 14.461], [8.058, 4.517, 18.088], [5.733, 6.574, 14.602], [9.846, 8.482, 13.229], [8.407, 8.406, 19.721], [3.109, 8.88, 19.005]]}, "run_times": ["melt and quench of 2 cells with the learned potential PET-MAD, 64 runs (166 atoms): 2,533 to 7,048 s each on 4 vCPUs (AMD EPYC, Intel Xeon).", "r²SCAN relaxation, 128 runs (166 atoms): 292 to 1,799 s each on 16 vCPUs (AMD EPYC, Intel Xeon).", "HSE06 single point, 4 runs (166 atoms): 450 to 884 s each on 16 vCPUs (AMD EPYC, Intel Xeon)."]}